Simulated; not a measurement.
{"formula": "Rb2Zn3PdF12", "space_group": "R-3m", "property": "band gap", "method": {"name": "HSE06, without phonons or spin–orbit coupling, but for the values that name the coupling", "program": "dft", "known_error": "We have no test on such crystals, and in our tests on nine compounds of Pd, Pt or Ir without moments, none an oxide, fluoride or chloride, HSE06 missed the measured gap by 0.3 eV on average, either way."}, "notes": ["If this gap lies between the filled and the empty d levels of Pd, excitations within that shell can absorb light far below it.", "HSE06's band edges were sought on its k-mesh, at points where the ground state's bands lie at or near their edges, and where its own levels pointed to a narrower gap. So a place that symmetry doesn't fix is usually taken from those bands, and is only rough.", "Coordinates of k are in the reciprocal axes of the conventional cell."], "structure": {"cell": {"a": 7.228, "c": 18.707}, "sites": [["Rb", "6c", 0, 0, 0.3964], ["Zn", "9d", 0.5, 0, 0.5], ["Pd", "3a", 0, 0, 0], ["F", "18h", 0.1284, 0.8716, 0.9438], ["F", "18h", 0.1331, 0.8669, 0.191]], "relaxed_in": "r²SCAN", "starting_structure": "a calculated one from the Alexandria database"}, "values": {"band_gap_eV": 2.66, "gap_type": "indirect", "valence_top_at": "Γ", "conduction_bottom_at": "near k = (0.32, 0, 1.03)", "least_direct_gap_eV": 2.69, "least_direct_gap_at": "zone-boundary point k = (0, 0, 1.5)", "band_gap_with_spin_orbit_eV": 2.67}, "ground_state": {"method": "r²SCAN", "program": "dft", "energy_above_hull_meV_per_atom": 50, "band_gap_eV": 1.1, "magnetic_order": "none"}, "notes_on_the_results": {"notes": ["The gap with spin–orbit coupling is HSE06's, plus the 0.01 eV that the coupling adds to the gap in r²SCAN on this structure."]}, "run_times": {"this_property": ["HSE06 single point with band energies (18 atoms, 4×4×4 k-mesh, bands at 1 k-point): 51 s on 16 vCPUs (Intel Xeon).", "r²SCAN+SOC single point with band energies (18 atoms, 50 k-points, with a search for the band edges over many further k-points): 18 s on 16 vCPUs (Intel Xeon).", "Together these used 18 vCPU-minutes.", "Of these, the runs added for a study of the band edges with spin–orbit coupling (methods run: r²SCAN+SOC) used 4.8 vCPU-minutes.", "A calculation may also rest on runs that weren't added for it."]}}